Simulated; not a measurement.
{"formula": "C8H4MnO4", "space_group": "P2/c", "property": "Bader charges", "method": {"name": "r²SCAN+rVV10, with Bader's analysis of the density", "program": "our DFT code", "known_error": "In our tests on over 100 crystals, our DFT code's and VASP's mean charges of an element differed by 0.01 e in the median, and by about 0.3 e at most, in perchlorates, where our DFT code's match a calculation with all the electrons."}, "notes": ["Sites are numbered by element in the order of the structure's list, and are given only where an element's atoms differ by 0.05 e or more.", "A Bader charge is not an oxidation state: in a salt it's usually smaller, and in an alloy it also counts how the atoms share the space.", "Our own script averages the atoms' charges, and gives any maximum of the density on a bond between two like atoms of a non-metal or metalloid to those atoms.", "The remaining notes are on the crystal's structure and ground state.", "Without a U, the gap in r²SCAN+rVV10 of a compound with moments on an open d shell can be several times too narrow.", "r²SCAN+rVV10 can choose the wrong magnetic order, or give one to a crystal that really has none."], "structure": {"cell": {"a": 4.643, "b": 13.312, "c": 6.166, "beta": 114.97}, "sites": [["Mn", "2e", 0, 0.0548, 0.25], ["H", "4g", 0.2707, 0.492, 0.9076], ["H", "4g", 0.4499, 0.3292, 0.4378], ["C", "4g", 0.1541, 0.4211, 0.8384], ["C", "4g", 0.1568, 0.239, 0.8396], ["C", "4g", 0.3082, 0.3308, 0.9252], ["C", "4g", 0.3441, 0.1477, 0.9603], ["O", "4g", 0.2015, 0.0697, 0.9876], ["O", "4g", 0.3598, 0.1547, 0.4576]], "relaxed_in": "r²SCAN+rVV10", "starting_structure": "a measured one from the Crystallography Open Database"}, "values": {"mean_charges_e": {"Mn": 1.63, "H": 0.06, "C": 0.41, "O": -1.3}, "charges_of_unlike_sites_e": {"C1": -0.04, "C2": 0.01, "C3": -0.03, "C4": 1.71, "O1": -1.32, "O2": -1.27}, "mean_basin_volumes_Å3": {"Mn": 10.0, "H": 6.6, "C": 9.3, "O": 14.3}}, "ground_state": {"method": "r²SCAN+rVV10", "program": "our DFT code", "energy_above_hull_meV_per_atom": 187, "magnetic_order": "antiferromagnetic"}, "notes_on_the_results": {"notes": ["The basins leave out 3% of the cell, where the density is under 0.001 electrons per bohr³."]}, "run_times": {"this_property": ["Our DFT code, r²SCAN+rVV10 single point with Bader charges (68 atoms, 72 k-points, spin-polarised): 1.8 min on 16 vCPUs (AMD EPYC)."]}}